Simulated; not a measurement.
{"formula": "CoAs3", "space_group": "Im-3", "property": "the paramagnet's gap, local moments and mass enhancement, from its d electrons' repulsion", "method": {"name": "DFT+DMFT, starting from the crystal as relaxed in r²SCAN", "program": "w2dynamics 1.1.5; Quantum ESPRESSO 7.5; TRIQS 4.0.2", "settings": {"double_counting": "fixed", "bands": "pbesol", "kelvin": 600, "anion_u": true}, "run_in": "PBEsol+DMFT at 600 K with a fixed double counting", "by_quantity": ["band gap: PBEsol+DMFT at 600 K with a fixed double counting, paramagnetic"], "in_general": "Dynamical mean-field theory solves open d shells' density–density repulsion by quantum Monte Carlo, without magnetic order, spin–orbit coupling or correlations between atoms. It starts from DFT, with a fixed U lowering anions' p levels. U is from linear response (±0.5 eV), and J 70% of the atom's. Gaps are mostly within 1 eV of measurement (Fe₂O₃'s is nearly doubled), γ within about threefold. Some Mott insulators stay metallic. This calculation starts from PBEsol's bands. In our tests its gaps on r²SCAN's and PBEsol's bands differed by up to about 0.8 eV, either way. On r²SCAN's its γ was lower in 9 of 10 metals, typically by 15%, and so further below measurement in 8. On r²SCAN's bands over a third of the high-spin oxides of Mn, Fe and Co didn't settle, and so got no values. On PBEsol's, the fluoride MnF₂'s gap is 2 to 4 eV too narrow. Quantum ESPRESSO gives the bands and U. TRIQS gives the orbitals and lattice sums, and w2dynamics the Monte Carlo, which TRIQS repeats. Our own scripts run the loop, fit the self-energy, and derive gaps, masses and γ.", "caveats": ["Hund's coupling, the double counting and the use of a U on anions were chosen here to suit measured gaps, masses and heat capacities, perhaps including this crystal's."]}, "notes": ["DFT+DMFT of the paramagnet at 600 K, by w2dynamics and TRIQS on Quantum ESPRESSO's PBEsol bands without spin. The p levels are lowered by a fixed U, from linear response in other compounds: 2 eV on As. The d shells have U from linear response and J at 70% of the free atom's: 7.9 and 0.88 eV for Co. The double counting is fixed at the bands' own d counts, which holds the shells near those, in place of the density's feedback."], "caution": "Some of these results are doubtful; see the notes after them.", "structure": {"cell": {"a": 8.201}, "sites": [["Co", "8c", 0.25, 0.25, 0.25], ["As", "24g", 0, 0.1507, 0.3418]], "relaxed_in": "r²SCAN", "starting_structure": "a measured one from the Crystallography Open Database"}, "values": {"paramagnet's_state_by_DMFT_(insulator_semimetal_bad_metal_damped_metal_or_Fermi_liquid)": "semimetal", "paramagnet's_gap_by_DMFT_in_eV": 0, "magnetic_ions'_share_of_the_states_at_the_poorer_edge_of_the_gap_by_DMFT_taken_as_0_if_there_is_no_gap_or_a_wide_band_sets_it_in_%": 0, "mass_enhancement_by_DMFT": null, "electronic_heat_capacity_coefficient_γ_by_DMFT_per_formula_unit_in_mJ/(mol_K²)": null, "paramagnet's_largest_lasting_local_moment_along_one_axis_by_DMFT_in_μB": 0, "largest_instantaneous_local_moment_along_one_axis_by_DMFT_in_μB": 1.33}, "notes_on_the_results": {"notes": ["The paramagnet has no gap. Within a few kT of the Fermi level it has 0.02 states per eV per atom, against 0.04 in the bands. That is a semimetal, or a gap too narrow to survive at 600 K, so no mass is given. A gap under 0.2 eV counts as none here.", "Co's d shell holds 8.06 electrons with its share of the bonds (8.01 in the bands), and that number fluctuates by ±0.76. Electrons in each orbital, lowest level first: t₂g 1.83 × 2; t₂g 1.81; eg 1.29 × 2.", "Co's moment is 1.33 μB at any instant, as a root mean square along one axis, and 0.00 μB of that lasts rather than being screened. Independent electrons with these occupations would have 1.18 μB at any instant. Its d states peak at about −1.4 and +0.7 eV from the Fermi level. Peaks that lie over 1 eV away are rough, and may merge. A broad band may give none, though it holds many states. A lasting moment is the square root of the spin's correlation over an imaginary time of ħ/2kT. In a Fermi liquid it shrinks on cooling, and under about 0.15 μB it can't be told from zero."], "on_the_method": {"caveats": ["The paramagnet has no gap. Within a few kT of the Fermi level it has 0.02 states per eV per atom, against 0.04 in the bands. That is a semimetal, or a gap too narrow to survive at 600 K, so no mass is given."]}}, "run_times": {"this_calculation": ["Quantum ESPRESSO, DFPT@PBEsol linear-response Hubbard U with its ground state (16 atoms, 1 perturbed atom, coarse k- and q-meshes): 1.8 min on 16 vCPUs (AMD EPYC)."]}}